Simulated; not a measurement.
{"formula": "Eu2Cu6P5", "space_group": "I4/mmm", "property": "phonon spectrum", "method": {"name": "harmonic phonons by finite displacements in r²SCAN", "program": "The DFT code for the forces and phonopy 4.13 for the interpolation, with our own scripts for the force constants and sums", "known_error": "In our tests on crystals that r²SCAN makes magnetic metals, the highest optical frequency at Γ, without any longitudinal shift, was typically 4% from the measured one and at worst 19% (12 crystals), but it gave a stable ferromagnet (hcp Co) a large imaginary mode in two programs."}, "notes": ["The force constants are from frozen waves at 10 distinct wavevectors, on a superlattice that is at least 11 Å across.", "The k-mesh stands for a supercell 45 Å across, and not the 48 or more that we aim at in a metal, to keep within our limits on one calculation's memory and time.", "The electrons are smeared by 0.15 eV, which weakens any anomaly that comes from the Fermi surface.", "The sums over the modes are given whether or not the crystal survives to each temperature, and leave out anharmonicity, thermal expansion, the electrons' part and the spins' part.", "The k-points can move a metal's low modes far: in our tests a denser mesh raised one by half in one metal, and made a large imaginary one real in another.", "An instability that the Fermi surface causes between the calculated wavevectors could be missed, as could a weak one to a uniform strain.", "The Debye temperature is that of a Debye spectrum with the same mean frequency, and can lie far from the usual one, which rests on the sound waves.", "The dispersion's lines are in the reciprocal axes of the conventional cell, and run from Γ up to the wave that doubles the primitive cell.", "Wavevectors q are in the reciprocal axes of the conventional cell.", "The remaining notes are on the crystal's structure and ground state.", "r²SCAN puts Eu's filled 4f levels too high, which narrows the gap of a compound of divalent Eu or closes it, and its volume can be 5% too small. It also binds trivalent Eu too weakly, by about 0.6 eV for each Eu atom beyond its usual error, in our test against measurement.", "r²SCAN can choose the wrong magnetic order in a metal."], "caution": "The crystal's structure or ground state is in some doubt; see the notes after the results.", "values": {"has_imaginary_modes": false, "highest_frequency_cm-1": 371, "optical_frequencies_at_gamma_cm-1": [48, 48, 57, 57, 59, 59, 75, 75, 94, 94, 100, 111, 112, 112, 116, 122, 122, 128, 130, 163, 175, 192, 237, 237, 237, 255, 255, 257, 257, 267, 271, 271, 289, 289, 342, 363], "frequencies_at_zone_boundary_cm-1": {"q = (0, 0, 1)": [36, 36, 39, 39, 47, 47, 61, 61, 66, 66, 67, 67, 103, 103, 106, 106, 115, 122, 122, 125, 129, 136, 163, 171, 205, 215, 242, 242, 247, 247, 261, 261, 270, 270, 289, 289, 291, 327, 371], "q = (1/2, 1/2, 0)": [47, 86, 88, 97, 99, 103, 105, 109, 110, 111, 111, 111, 116, 121, 121, 126, 126, 127, 128, 133, 134, 141, 142, 158, 230, 232, 282, 284, 286, 293, 296, 305, 306, 310, 310, 323, 324, 346, 347], "q = (1/2, 0, 1/2)": [48, 57, 59, 69, 74, 74, 81, 86, 93, 99, 100, 104, 108, 110, 117, 120, 128, 129, 129, 137, 145, 147, 153, 166, 219, 223, 252, 252, 258, 258, 265, 280, 290, 298, 308, 312, 319, 349, 355]}, "dispersion_cm-1": {"(ζ, 0, 0)": {"ζ = 0": [0, 0, 0, 48, 48, 57, 57, 59, 59, 75, 75, 94, 94, 100, 111, 112, 112, 116, 122, 122, 128, 130, 163, 175, 192, 237, 237, 237, 255, 255, 257, 257, 267, 271, 271, 289, 289, 342, 363], "ζ = 1/2": [49, 55, 62, 69, 71, 77, 81, 86, 93, 100, 100, 104, 108, 110, 117, 121, 126, 128, 132, 137, 145, 147, 153, 166, 219, 222, 252, 252, 258, 258, 265, 280, 288, 300, 306, 312, 319, 349, 354], "ζ = 1": [36, 36, 39, 39, 47, 47, 61, 61, 66, 66, 67, 67, 103, 103, 106, 106, 115, 122, 122, 125, 129, 136, 163, 171, 205, 215, 242, 242, 247, 247, 261, 261, 270, 270, 289, 289, 291, 327, 371]}, "(ζ, ζ, 0)": {"ζ = 0": [0, 0, 0, 48, 48, 57, 57, 59, 59, 75, 75, 94, 94, 100, 111, 112, 112, 116, 122, 122, 128, 130, 163, 175, 192, 237, 237, 237, 255, 255, 257, 257, 267, 271, 271, 289, 289, 342, 363], "ζ = 1/4": [65, 68, 74, 79, 81, 89, 92, 94, 97, 99, 107, 109, 109, 110, 112, 114, 117, 123, 127, 133, 135, 139, 153, 164, 208, 231, 260, 262, 270, 275, 284, 288, 290, 292, 293, 303, 304, 341, 358], "ζ = 1/2": [47, 86, 88, 97, 99, 103, 105, 109, 110, 111, 111, 111, 116, 121, 121, 126, 126, 127, 128, 133, 134, 141, 142, 158, 230, 232, 282, 284, 286, 293, 296, 305, 306, 310, 310, 323, 324, 346, 347]}, "(0, 0, ζ)": {"ζ = 0": [0, 0, 0, 48, 48, 57, 57, 59, 59, 75, 75, 94, 94, 100, 111, 112, 112, 116, 122, 122, 128, 130, 163, 175, 192, 237, 237, 237, 255, 255, 257, 257, 267, 271, 271, 289, 289, 342, 363], "ζ = 1/2": [21, 21, 32, 46, 46, 52, 52, 62, 62, 72, 72, 85, 98, 98, 110, 110, 116, 120, 122, 122, 129, 133, 163, 173, 197, 227, 239, 239, 251, 251, 260, 260, 270, 270, 280, 289, 289, 335, 368], "ζ = 1": [36, 36, 39, 39, 47, 47, 61, 61, 66, 66, 67, 67, 103, 103, 106, 106, 115, 122, 122, 125, 129, 136, 163, 171, 205, 215, 242, 242, 247, 247, 261, 261, 270, 270, 289, 289, 291, 327, 371]}}, "density_of_states": {"bin_width_cm-1": 20, "percent_of_modes": [0, 0, 4, 9, 11, 17, 14, 5, 2, 0, 2, 3, 4, 8, 9, 6, 1, 4, 1]}, "mean_frequency_cm-1": 174, "mean_frequency_by_element_cm-1": {"Eu": 105, "Cu": 120, "P": 267}, "debye_temperature_of_the_mean_frequency_K": 334, "widest_gap_cm-1": 17, "branch_groups": [{"branches": 24, "range_cm-1": [0, 175], "kinetic_energy_percent": {"Cu": 69, "Eu": 25}}, {"branches": 15, "range_cm-1": [192, 371], "kinetic_energy_percent": {"P": 90}}], "zero_point_energy_meV_per_atom": 32.4, "vibrational_free_energy_meV_per_atom": {"50 K": 32, "100 K": 28, "200 K": 8, "298 K": -22, "600 K": -157, "1000 K": -396}, "vibrational_entropy_J_per_K_mol_atoms": {"50 K": 3.9, "100 K": 12.0, "200 K": 25.0, "298 K": 33.9, "600 K": 50.7, "1000 K": 63.3}, "isochoric_heat_capacity_J_per_K_mol_atoms": {"50 K": 7.9, "100 K": 15.5, "200 K": 21.4, "298 K": 23.2, "600 K": 24.5, "1000 K": 24.8}, "isochoric_specific_heat_at_298_K_J_per_g_K": 0.359, "mean_on_site_force_constant_N_per_m": {"Eu": 109, "Cu": 63, "P": 138}, "rms_displacement_along_one_axis_at_298_K_Å": {"Eu": 0.079, "Cu": 0.111, "P": 0.084}, "rms_displacement_along_one_axis_at_0_K_Å": {"Eu": 0.034, "Cu": 0.051, "P": 0.049}, "rms_displacement_by_axis_at_298_K_Å": {"Eu": {"c": 0.085, "perpendicular to c": 0.075}, "Cu": {"c": 0.095, "perpendicular to c": 0.118}, "P": {"c": 0.082, "perpendicular to c": 0.086}}}, "structure": {"cell": {"a": 4.02, "c": 24.631}, "sites": [["Eu", "4e", 0, 0, 0.1487], ["Cu", "4d", 0, 0.5, 0.25], ["Cu", "8g", 0, 0.5, 0.0523], ["P", "2a", 0, 0, 0], ["P", "4e", 0, 0, 0.302], ["P", "4e", 0, 0, 0.3953]], "relaxed_in": "r²SCAN", "starting_structure": "a measured one from the Crystallography Open Database"}, "ground_state": {"method": "r²SCAN", "program": "dft", "energy_above_hull_meV_per_atom": 0, "magnetic_order": "ferromagnetic", "kind_of_order_is_decided_in_this_method": false}, "notes_on_the_results": {"notes": ["The zone's boundary is listed only where a wave doubles the cell. The softest mode there has 46% of its kinetic energy on Cu, 36% on Eu and 17% on P, and moves the atoms mostly perpendicular to c.", "The forces are those of its calculated ferromagnetic order at 0 K.", "The remaining notes are on the crystal's structure and ground state.", "The magnetic order is undecided, since the lowest states are too close to rank with confidence."]}, "run_times": {"this_property": ["r²SCAN single point, 79 runs (spin-polarised): from 44 s (13 atoms, 512 k-points) to 21 min (52 atoms, 128 k-points) on 16 vCPUs, summing to 11 h.", "phonopy, phonon spectrum and thermal properties from given force constants (13 atoms): 4 s on 4 vCPUs (Intel Xeon).", "phonopy, phonon density of states from given force constants (13 atoms): 2 s on 4 vCPUs (Intel Xeon).", "phonopy, phonon dispersion from given force constants (13 atoms): 2 s on 4 vCPUs (Intel Xeon).", "Together these used 178 vCPU-hours."]}}